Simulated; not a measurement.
{"formula": "VFeZn", "space_group": "I4mm", "property": "orbital make-up of the electronic states", "method": {"name": "r²SCAN, with Löwdin's projections of the states", "program": "our DFT code", "known_error": "In our tests on 61 crystals, our DFT code and VASP agreed within 0.05 eV on a centre and 1 point on a share nine times in ten, but another choice of orbitals often changes a share by 10 to 60% of itself, and typically moves a centre by 0.1 eV, or by 0.3 for an early metal's d and 0.7 for a metal's p."}, "notes": ["Our DFT code projects the states on free atoms' orbitals, made orthogonal by Löwdin's method, and our own script averages over energy, so counts and shares are approximate.", "A shell's centre is the mean energy of the middle 80% of its filled states, over all its element's atoms, and its marks are the means around their 10% and 90% points. Its count includes its share of the bonds, so a formally empty shell has one too.", "In our tests against measurement (in arXiv:1505.05245 and arXiv:2007.11150), r²SCAN put the d states of Zn and Cd 1.6 to 3.2 eV too high.", "Energies are from the Fermi level, and states are counted down to −12 eV, or −17 for V 3d and Zn 3d. A shell may have gaps between its marks, so its centre is a mean and needn't be a level. Weight in a distant band can pull a mark far out, and the centre too.", "Densities of states are of both spins, and are converged to about 5%, except beside narrow peaks and in dips. Those at the Fermi level are averaged over about 0.1 eV, so beside a steep edge they take in its tail.", "The rest of the states lies in shells that aren't named, such as most elements' outer s, or in no orbital, as between the atoms. Most metals' empty p shells aren't projected on, so their neighbours' counts and shares take in part of that weight.", "The remaining notes are on the crystal's structure and ground state.", "r²SCAN puts the magnetic metals Cr, Fe and Co too low in energy beside many of their compounds, so one that has been made can seem unstable, most of all where that element is among its competing phases.", "r²SCAN can give a metal moments that are too large, or that the real one lacks, and can choose the wrong order.", "r²SCAN's large moments on V made several metals' volumes over 5% too large in our tests."], "caution": "The crystal's structure or ground state is in some doubt; see the notes after the results.", "values": {"filled_shells": {"V 3d": {"electrons_per_atom": 4.1, "centre_eV": -2.16, "lower_mark_eV": -4.4, "upper_mark_eV": -0.8}, "Fe 3d": {"electrons_per_atom": 6.8, "centre_eV": -3.02, "lower_mark_eV": -4.4, "upper_mark_eV": -1.2}, "Zn 3d": {"electrons_per_atom": 9.9, "centre_eV": -7.67, "lower_mark_eV": -7.9, "upper_mark_eV": -7.3}}, "states_at_the_fermi_level_per_eV_per_atom": 0.69, "mean_states_per_eV_per_atom_in_ranges_from_the_fermi_level": {"−1.5 to 0 eV": 0.65, "−0.3 to 0 eV": 0.47, "0 to 0.3 eV": 0.69, "0 to 1.5 eV": 1.12}, "shares_at_the_fermi_level_percent": {"Fe 3d": 59, "V 3d": 30, "Zn 3d": 1, "the rest": 9}, "states_at_the_fermi_level_per_eV_per_atom_of_its_element": {"V 3d": 0.63, "Fe 3d": 1.23, "Zn 3d": 0.019}}, "structure": {"cell": {"a": 3.09, "c": 8.268}, "sites": [["V", "2a", 0, 0, 0], ["Fe", "2a", 0, 0, 0.351], ["Zn", "2a", 0, 0, 0.6804]], "relaxed_in": "r²SCAN", "starting_structure": "a calculated one from the Alexandria database"}, "ground_state": {"method": "r²SCAN", "program": "our DFT code", "energy_above_hull_meV_per_atom": 83, "magnetic_order": "ferrimagnetic", "kind_of_order_is_decided_in_this_method": false}, "notes_on_the_results": {"notes": ["Within 1.5 eV of the Fermi level the density of states, per eV and atom and averaged over about 0.1 eV, is highest (2.07) at +1.35 eV. Within 1.5 eV of the Fermi level it is lowest (0.19) at −0.35 eV.", "The remaining notes are on the crystal's structure and ground state.", "The magnetic order is undecided, since the lowest states are too close to rank with confidence."]}, "run_times": {"this_property": ["Our DFT code, r²SCAN single point with density of states (3 atoms, 12×12×12 k-mesh, 23×23×23 k-mesh for the density of states, spin-polarised): 17 s on 16 vCPUs (AMD EPYC)."]}}